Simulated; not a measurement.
{"series": "On chlorides, heavier halides and chlorinated surfaces, a metal atom takes as many dmae as its valence", "what_changes": "the surface", "about": "These values are gathered from the members' own records, and the series may have further members that aren't given here. A pair of members is compared in the methods that have both. The methods disagree on it if two put it in opposite orders, each by more than any stated margin, and it's otherwise too close to tell if one is within that margin. Signs are counted likewise. A percentage is null where the mean size is within the margin. Agreement between methods doesn't show that they're right.", "quantities": [{"quantity": "the energy to take up the last ligand from its acid, in eV"}, {"quantity": "the energy for the atom to leave with its ligands, in eV"}, {"quantity": "the energy of the whole removal from this site, in eV"}, {"quantity": "the energy of the whole removal from the bulk crystal, in eV", "methods_and_checks": ["A model of a step in thermal atomic layer etching. Materials and reagents are varied systematically, so this pair needn't be a known or workable etch. Each value is the energy of its equation's right side less the left, so a large positive one is a very unfavourable step. What isn't in square brackets is a gas. Each gas is the one written molecule, though some would condense or form dimers, as those of Al and Ga do strongly. Plane-wave PAW DFT, with no zero-point terms. Learned potentials proposed the structures, r²SCAN+rVV10 converged them, and any other method is a single point on those. RPBE has no dispersion term, so can put a state that dispersion binds, as it does a large adsorbed molecule, far too high. This sort missed our check against the temperatures at which chlorosilanes and TiCl₄ begin to etch fluoride powders, which tests only an order. Over 17 cases, the energy of an atom's whole removal from one flat face in r²SCAN+rVV10 put 28 of 38 like pairs (74%) in the measured order, where the mark was 75% and chance gives 50%. Those cases rest on seven slabs, and no other ligand or sort of surface was tested. With two or more ligands on the atom, one search alone can miss a far lower form. "], "members": [{"member": "CoCl₂(10-14)", "note": "[Co's share of the crystal] + 2 Hdmae → Co(dmae)₂ + 2 HCl. The Co ion's spin changes, on which methods differ much. It doesn't depend on the face.", "r²SCAN+rVV10": 1.94, "HSE06-D3(BJ)": 2.65, "rev-vdW-DF2": 1.24, "RPBE": 1.13, "ωB97M-V": 2.43}, {"member": "CuCl(110)", "note": "[Cu's share of the crystal] + Hdmae → Cu(dmae) + HCl. It doesn't depend on the face. Its own record lists a doubt.", "r²SCAN+rVV10": 3.42, "HSE06-D3(BJ)": 3.56, "rev-vdW-DF2": 2.98, "RPBE": 2.37, "ωB97M-V": 3.28}, {"member": "CuCl₂(001)", "note": "[Cu's share of the crystal] + 2 Hdmae → Cu(dmae)₂ + 2 HCl. It doesn't depend on the face. Its own record lists a doubt.", "r²SCAN+rVV10": 1.89, "HSE06-D3(BJ)": 2.21, "rev-vdW-DF2": 1.72, "RPBE": 1.37}, {"member": "LaCl₃(10-10)", "note": "[La's share of the crystal] + 3 Hdmae → La(dmae)₃ + 3 HCl. It doesn't depend on the face.", "r²SCAN+rVV10": 3.91, "HSE06-D3(BJ)": 4.21, "rev-vdW-DF2": 3.46, "RPBE": 2.81, "ωB97M-V": 4.13}, {"member": "MgCl₂(10-14)", "note": "[Mg's share of the crystal] + 2 Hdmae → Mg(dmae)₂ + 2 HCl. It doesn't depend on the face.", "r²SCAN+rVV10": 2.96, "HSE06-D3(BJ)": 3.13, "rev-vdW-DF2": 2.67, "RPBE": 2.24, "ωB97M-V": 3.0}, {"member": "NiCl₂(10-14)", "note": "[Ni's share of the crystal] + 2 Hdmae → Ni(dmae)₂ + 2 HCl. In r²SCAN+rVV10 another spin of Ni(dmae)₂ lies within 0.3 eV, which the other methods didn't calculate and may prefer. The Ni ion's spin changes, on which methods differ much. It doesn't depend on the face.", "r²SCAN+rVV10": 2.2, "HSE06-D3(BJ)": 2.65, "rev-vdW-DF2": 1.4, "RPBE": 1.26, "ωB97M-V": 2.44}], "agreement": {"margin": 0.03, "all methods but RPBE": {"on_each_member's_sign": {"agree": 6, "disagree": 0}, "on_each_pair's_order": {"agree": 12, "disagree": 2, "too_close_to_tell": 1}}, "all methods": {"on_each_member's_sign": {"agree": 6, "disagree": 0}, "on_each_pair's_order": {"agree": 12, "disagree": 2, "too_close_to_tell": 1}}, "HSE06-D3(BJ) against r²SCAN+rVV10": {"on_each_member's_sign": {"agree": 6, "disagree": 0}, "on_each_pair's_order": {"agree": 14, "disagree": 0, "too_close_to_tell": 1}, "mean_difference": 0.348, "mean_absolute_difference_as_percent_of_the_mean_size": 12.8, "mean_absolute_difference_in_changes_between_members_as_percent_of_their_mean_size": 24.2}, "rev-vdW-DF2 against r²SCAN+rVV10": {"on_each_member's_sign": {"agree": 6, "disagree": 0}, "on_each_pair's_order": {"agree": 13, "disagree": 2}, "mean_difference": -0.475, "mean_absolute_difference_as_percent_of_the_mean_size": 17.5, "mean_absolute_difference_in_changes_between_members_as_percent_of_their_mean_size": 28.7}, "ωB97M-V against r²SCAN+rVV10": {"on_each_member's_sign": {"agree": 5, "disagree": 0}, "on_each_pair's_order": {"agree": 9, "disagree": 0, "too_close_to_tell": 1}, "mean_difference": 0.17, "mean_absolute_difference_as_percent_of_the_mean_size": 7.8, "mean_absolute_difference_in_changes_between_members_as_percent_of_their_mean_size": 28.3}, "RPBE against r²SCAN+rVV10": {"on_each_member's_sign": {"agree": 6, "disagree": 0}, "on_each_pair's_order": {"agree": 13, "disagree": 2}, "mean_difference": -0.857, "mean_absolute_difference_as_percent_of_the_mean_size": 31.5, "mean_absolute_difference_in_changes_between_members_as_percent_of_their_mean_size": 26.3}}}]}